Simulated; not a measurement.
{"formula": "K3Nb2Se11", "space_group": "P2_1/c", "property": "relaxed structure and formation energy", "method": {"name": "r²SCAN+rVV10", "program": "dft"}, "notes": ["A learned potential took the relaxation's first steps, and DFT finished it. No distortion of lower symmetry was looked for, except any that an order of spins or orbitals brings, so the crystal may be unstable against one.", "The hull is built from a list of measured and predicted phases of these elements, in the same method. Most of those were relaxed by a learned potential and then loosely by DFT, which in a few left the potential's cell as it was.", "In our tests the cohesive energies of 22 transition metals missed by 0.4 eV per atom on average, and a compound carries its elements' errors in proportion.", "A label such as K1 counts that element's sites, in the structure's order.", "The formation energy is relative to bcc K, bcc Nb and trigonal Se.", "Our list of phases has no other structure of this formula, so none was compared.", "The gap in r²SCAN+rVV10 is typically 20 to 30% too narrow, by our tests."], "values": {"formation_energy_eV_per_atom": -0.883, "energy_above_hull_meV_per_atom": 0, "cohesive_energy_eV_per_atom": 3.76, "band_gap_eV": 1.17, "gap_is_direct": false, "least_direct_gap_eV": 1.2, "density_g_per_cm3": 4.32, "volume_Å3_per_atom": 28.17, "magnetic_order": "none", "dimensions_of_bonding": 3, "is_polar": false, "nearest_neighbours_Å": {"Nb–Se": 2.37, "Se–Se": 2.37, "K–Se": 3.26}, "neighbours": {"K1": "9 Se at 3.26 to 3.78 Å [2 more Se at 4.23 Å]", "K2": "10 Se at 3.26 to 3.74 Å [1 more Se at 4.16 Å]", "K3": "10 Se at 3.34 to 4.01 Å [2 more Se at 4.62 to 4.65 Å]", "Nb1": "7 Se (6 at 2.38 to 2.65 and 1 at 2.98 Å) [distorted NbSe₇ pentagonal bipyramid]", "Nb2": "7 Se at 2.37 to 2.99 Å [distorted NbSe₇ pentagonal bipyramid]", "Se1 and Se11": "1 Nb at 2.37 to 2.38 Å and 4 K at 3.26 to 3.74 Å", "Se2": "1 Se at 2.38 Å, 1 Nb at 2.62 Å (Se–Se–Nb 63°) and 4 K at 3.56 to 3.98 Å", "Se3": "1 Se at 2.37 Å, 2 Nb at 2.61 and 2.99 Å and 3 K (1 at 3.55, 1 at 3.78 and 1 at 4.01 Å)", "Se4, Se5, Se7 and Se10": "1 Se at 2.37 to 2.38 Å, 1 Nb at 2.57 to 2.62 Å (Se–Se–Nb 63 to 109°) and 2 K at 3.31 to 3.49 Å", "Se6": "1 Se at 2.38 Å, 2 Nb at 2.65 and 2.70 Å and 2 K at 3.74 and 3.86 Å", "Se8": "1 Se at 2.38 Å, 1 Nb at 2.61 Å (Se–Se–Nb 64°) and 2 K at 3.60 and 3.88 Å", "Se9": "1 Se at 2.37 Å, 2 Nb at 2.57 and 2.98 Å and 2 K at 3.36 and 3.49 Å"}, "shortest_distances_of_other_pairs_Å": {"Nb–Nb": 3.71}, "lowest_mixture_of_other_formulas": [{"formula": "K4Nb2Se11", "space_group": "P-1", "share_of_atoms": 0.797, "formation_energy_eV_per_atom": -0.968, "structure_is_by_analogy": true}, {"formula": "Nb2Se9", "space_group": "P-1", "share_of_atoms": 0.172, "formation_energy_eV_per_atom": -0.589, "structure_is_from": "the Materials Project"}, {"formula": "Se", "share_of_atoms": 0.031}], "energy_above_that_mixture_meV_per_atom": -10}, "structure": {"cell": {"a": 7.885, "b": 8.969, "c": 25.764, "beta": 98.37}, "sites": [["K", "4e", 0.2022, 0.2429, 0.4835], ["K", "4e", 0.2416, 0.1988, 0.6841], ["K", "4e", 0.2533, 0.7431, 0.6734], ["Nb", "4e", 0.21, 0.6723, 0.9218], ["Nb", "4e", 0.3322, 0.538, 0.3315], ["Se", "4e", 0.0309, 0.0102, 0.5845], ["Se", "4e", 0.0285, 0.5202, 0.275], ["Se", "4e", 0.0543, 0.5745, 0.3982], ["Se", "4e", 0.1566, 0.2061, 0.8094], ["Se", "4e", 0.1683, 0.6193, 0.4873], ["Se", "4e", 0.2339, 0.6741, 0.8202], ["Se", "4e", 0.3915, 0.5835, 0.0099], ["Se", "4e", 0.4272, 0.5202, 0.8757], ["Se", "4e", 0.4745, 0.1569, 0.0902], ["Se", "4e", 0.4916, 0.106, 0.9099], ["Se", "4e", 0.507, 0.5362, 0.264]], "relaxed_in": "r²SCAN+rVV10", "before_relaxation": {"source": "a calculated one from the Materials Project", "space_group": "P2_1/c", "cell": {"a": 8.122, "b": 9.296, "c": 26.45, "beta": 99.82}, "sites": [["K", "4e", 0.2011, 0.2384, 0.4852], ["K", "4e", 0.2469, 0.2014, 0.6842], ["K", "4e", 0.2585, 0.7328, 0.6724], ["Nb", "4e", 0.2144, 0.6731, 0.921], ["Nb", "4e", 0.3273, 0.5418, 0.3308], ["Se", "4e", 0.0187, 0.0112, 0.5872], ["Se", "4e", 0.0233, 0.5333, 0.2757], ["Se", "4e", 0.0609, 0.5822, 0.3951], ["Se", "4e", 0.1433, 0.1913, 0.8074], ["Se", "4e", 0.1675, 0.6233, 0.4846], ["Se", "4e", 0.2379, 0.6765, 0.821], ["Se", "4e", 0.4012, 0.5917, 0.0084], ["Se", "4e", 0.435, 0.5343, 0.8781], ["Se", "4e", 0.4803, 0.1542, 0.0911], ["Se", "4e", 0.4841, 0.1028, 0.9077], ["Se", "4e", 0.4934, 0.5386, 0.2639]]}}, "notes_on_the_results": {"notes": ["Its formula gives only the ratio of its atoms. Judged by their distances, some form Se2 groups.", "Through its 7 Se, each Nb shares a face with 1 Nb. That count leaves out K.", "The relaxed crystal is itself among the listed phases, one from the Materials Project, and the Materials Project or the COD lists a sample in its space group.", "No moments survive from a start with parallel spins.", "The band gap is indirect, from the zone-boundary point k = (0.5, 0, 0) to a point near k = (0, 0.39, 0). The least direct gap lies at a point near k = (0, 0.39, 0). Here k is in the reciprocal axes of the conventional cell."], "on_the_method": {"known_error": "On compounds with a large volume per atom in our tests, it missed measured formation enthalpies by 0.06 eV per atom and volumes by 1.7% on average. Its competing phases and elements may have used any of our builds. Put on one zero, their energies agreed within 0.13 meV per atom in nine of ten, but about one magnetic run in fifty ended in another state."}}, "run_times": {"relaxation_and_ground_state": ["The learned potential PET-MAD, first guess at the structure, which DFT may not use (64 atoms): 17 s on 4 vCPUs (AMD EPYC).", "r²SCAN+rVV10 single point, 2 runs (64 atoms): 42 s (9 k-points, spin-polarised) and 83 s (24 k-points) on 16 vCPUs (Intel Xeon).", "r²SCAN+rVV10 relaxation (64 atoms, 9 k-points, 10 steps): 77 s on 16 vCPUs (Intel Xeon).", "r²SCAN+rVV10 single point with band energies, 3 runs (64 atoms, 9 k-points): from 2.1 min (bands at 20 k-points) to 4.3 min (bands at 37 k-points) on 16 vCPUs (Intel Xeon), summing to 10 min.", "Together these used 3.6 vCPU-hours."]}}